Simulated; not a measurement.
{"formula": "Li2TiSiO5", "space_group": "P4/nmm", "property": "elastic stiffness", "method": {"name": "r²SCAN, from the stresses under strains of about 1% with the atoms relaxed, at 0 K", "program": "dft", "known_error": "In our tests of r²SCAN on semiconductors and insulators without moments, the bulk modulus was typically 6% from the measured one (167 crystals), and the shear modulus 4%, mostly too high (57)."}, "notes": ["The constants are the independent ones, in Voigt's notation, with x along a and y in the plane of a and b.", "The first three moduli are a polycrystal's, as Hill's means of Reuss's and Voigt's bounds, and they give the sound speeds and the Debye temperature. The hydrostatic bulk modulus is a single crystal's, in the limit of zero pressure. The minimum conductivity is Cahill's estimate of what vibrations alone would carry in the same solid fully disordered, at high temperature, and isn't the crystal's.", "An elastically stable crystal can still have unstable vibrations.", "The remaining notes are on the crystal's structure and ground state.", "In a wide-gap oxide of Ti, V, Nb, Ta, Mo or W, the gap in r²SCAN is typically 0 to 15% below the measured edge of absorption, by our tests."], "structure": {"origin_choice": 2, "cell": {"a": 6.426, "c": 4.394}, "sites": [["Li", "4d", 0, 0, 0], ["Ti", "2c", 0.25, 0.25, 0.4035], ["Si", "2b", 0.75, 0.25, 0.5], ["O", "2c", 0.25, 0.25, 0.792], ["O", "8i", 0.25, 0.5449, 0.2824]], "relaxed_in": "r²SCAN", "starting_structure": "a calculated one from the Materials Project"}, "values": {"bulk_modulus_GPa": 114, "shear_modulus_GPa": 68.6, "young_modulus_GPa": 171, "poisson_ratio": 0.25, "elastically_stable": true, "elastic_constants_GPa": {"C11": 266, "C12": 70.0, "C13": 78.9, "C33": 117, "C44": 73.1, "C66": 77.2}, "density_g_per_cm3": 3.11, "hydrostatic_bulk_modulus_GPa": 106, "bulk_modulus_bounds_GPa": [106, 123], "shear_modulus_bounds_GPa": [64.3, 72.8], "universal_anisotropy_index": 0.83, "bulk_over_shear_modulus": 1.67, "young_moduli_along_x_y_z_GPa": [212, 212, 80.2], "linear_compressibilities_along_x_y_z_per_TPa": [1.42, 1.42, 6.62], "longitudinal_sound_speed_km_per_s": 8.13, "transverse_sound_speed_km_per_s": 4.7, "mean_sound_speed_km_per_s": 5.21, "debye_temperature_K": 719, "minimum_lattice_thermal_conductivity_W_per_m_K": 2.1}, "ground_state": {"method": "r²SCAN", "program": "dft", "energy_above_hull_meV_per_atom": 0, "magnetic_order": "none"}, "run_times": {"this_property": ["r²SCAN relaxation in a fixed cell for the elastic constants, 4 runs (18 atoms, 175 k-points): from 13 s (5 steps) to 16 s (6 steps) on 16 vCPUs (AMD EPYC), summing to 57 s."]}}